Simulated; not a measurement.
{"formula": "InCrTaO6", "space_group": "P4_2nm", "property": "magnetic ground state among collinear orders", "method": {"name": "r²SCAN+U (U = 1 eV on Cr)", "program": "dft", "known_error": "On oxides and halides with a U in our tests, it told rightly whether a magnet has a net moment or is an antiferromagnet in 158 of 184, missed measured ordered moments by 0.3 μB on average, and gave an order to 10 of 11 that really have none. Its competing phases and elements may have used any of our builds. Put on one zero, their energies agreed within 0.13 meV per atom in nine of ten, but about one magnetic run in fifty ended in another state."}, "notes": ["The moments are spins alone, and a site's is that within a sphere whose radius is about 0.4 of its atom's shortest bond.", "A label such as O3 counts that element's sites, in the structure's order.", "The values with spin–orbit coupling rest on a further run, with no atom moved and the spins started along c. All the others leave it out."], "caution": "Some of these results are doubtful; see the notes after them.", "structure": {"cell": {"a": 4.678, "c": 9.289}, "sites": [["In", "2a", 0, 0, 0], ["Cr", "2a", 0, 0, 0.3316], ["Ta", "2a", 0, 0, 0.6641], ["O", "4c", 0.1827, 0.1827, 0.4965], ["O", "4c", 0.2031, 0.2031, 0.1817], ["O", "4c", 0.215, 0.215, 0.8196]], "relaxed_in": "r²SCAN+U (U = 1 eV on Cr)", "starting_structure": "a calculated one from the Alexandria database"}, "values": {"magnetic_order": "ferromagnetic", "kind_of_order_is_decided_in_this_method": true, "net_moment_μB_per_formula_unit": 2.0, "magnetisation_T": 0.23, "site_moments_μB": {"Cr": 1.78, "O3": -0.07}, "with_spin_orbit": {"sizes_of_spin_moments_μB": {"Cr": 1.78}, "net_spin_moment_μB_per_formula_unit": 2.0}, "without_it_on_the_same_k_points": {"sizes_of_spin_moments_μB": {"Cr": 1.78}, "net_spin_moment_μB_per_formula_unit": 2.0}, "list_of_orders": [{"order": "parallel spins", "energy_meV_per_magnetic_atom": 0}, {"order": "spins opposed in none of the Cr–Cr pairs at 4.68 Å and half at 5.70 Å", "energy_meV_per_magnetic_atom": 1.0}, {"order": "spins opposed in none of the Cr–Cr pairs at 4.68 Å and all at 5.70 Å", "energy_meV_per_magnetic_atom": 2.0}, {"order": "spins opposed in half of the Cr–Cr pairs at 4.68 Å and 1/4 at 5.70 Å", "energy_meV_per_magnetic_atom": 3.2}, {"order": "spins opposed in all of the Cr–Cr pairs at 4.68 Å and half at 5.70 Å", "energy_meV_per_magnetic_atom": 5.5}]}, "ground_state": {"method": "r²SCAN+U", "program": "dft", "energy_above_hull_meV_per_atom": 90}, "notes_on_the_results": {"notes": ["By their coarse meshes of k-points, the list's energies can be several meV off.", "This is the lowest state found from 14 collinear starts. The list's distances and energies, per Cr, are from rougher runs with fewer k-points, on the structure relaxed from parallel spins. With the full k-points, and relaxed only where that promised a gain, the best other state of short period (spins opposed in none of the pairs at 4.68 Å and all at 5.70 Å) lies 2.0 meV per Cr higher. An order that turns over less often, as with two layers up and two down, or unevenly, as with one spin in four, lies closer to parallel spins, at +1.0 meV per Cr with the full k-points, but isn't counted as the best other state. The list leaves out further states, from +3.6 up.", "The electrons with a U may settle in several states, and this is the lowest that a search found in this cell.", "In our tests on oxides of tetravalent or pentavalent Cr, so narrow a gap in r²SCAN with a U was typically a quarter of HSE06's. So it may be several times too narrow, though the only one that we could set against measurement was too wide."]}}